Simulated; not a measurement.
{"formula": "C16H19ClO2S", "space_group": "P-1", "property": "relaxed structure and formation energy", "method": {"name": "r²SCAN+rVV10", "program": "dft", "known_error": "On molecular and organic crystals with hydrogen in our tests, none with a Hubbard U, it put 14 formation energies 0.1 eV per atom below their measured enthalpies, and made volumes 5% too small, on average. Its competing phases and elements may have used any of our builds. Put on one zero, their energies agreed within 0.13 meV per atom in nine of ten, but about one magnetic run in fifty ended in another state."}, "notes": ["The hull is built from a list of measured and predicted phases of these elements, in the same method. Most of those were relaxed by a learned potential and then loosely by DFT, which in a few left the potential's cell as it was.", "The formation energy leaves out zero-point energy, which matters with so much hydrogen.", "The cohesive energy is relative to free atoms, and not to free molecules.", "An organic compound can lie far above the hull and still keep, since its bonds change only over high barriers.", "The groups are judged by their atoms' distances, and leave out bonds to metals.", "A label such as C1 counts that element's sites, in the structure's order.", "The formation energy is relative to graphite, H₂ molecules, O₂ molecules, orthorhombic S₈ and Cl₂ molecules.", "Our list of phases has no other structure of this formula, so none was compared.", "In a crystal of molecules, the gap in r²SCAN+rVV10 was typically 35 to 45% narrower than by G₀W₀ in our tests."], "structure": {"cell": {"a": 5.741, "b": 11.396, "c": 12.201, "alpha": 68.21, "beta": 77.19, "gamma": 83.37}, "sites": [["C", "2i", 0.0044, 0.3381, 0.3406], ["C", "2i", 0.0702, 0.6457, 0.0079], ["C", "2i", 0.0752, 0.1888, 0.7661], ["C", "2i", 0.0962, 0.4484, 0.3372], ["C", "2i", 0.1228, 0.2645, 0.2757], ["C", "2i", 0.171, 0.2143, 0.6329], ["C", "2i", 0.2145, 0.0915, 0.6073], ["C", "2i", 0.2448, 0.0992, 0.8428], ["C", "2i", 0.2835, 0.9764, 0.8172], ["C", "2i", 0.2994, 0.6509, 0.9238], ["C", "2i", 0.3164, 0.4914, 0.2652], ["C", "2i", 0.3431, 0.307, 0.2023], ["C", "2i", 0.3814, 0.999, 0.6846], ["C", "2i", 0.4299, 0.4186, 0.1983], ["C", "2i", 0.4285, 0.606, 0.2594], ["C", "2i", 0.4758, 0.7364, 0.8776], ["H", "2i", -0.0049, 0.5002, 0.3921], ["H", "2i", 0.0801, 0.3425, 0.0372], ["H", "2i", 0.0564, 0.7219, 0.0429], ["H", "2i", 0.0494, 0.1787, 0.2814], ["H", "2i", 0.053, 0.5553, 0.0829], ["H", "2i", 0.0423, 0.0477, 0.6269], ["H", "2i", 0.0999, 0.8538, 0.2066], ["H", "2i", 0.0467, 0.2771, 0.579], ["H", "2i", 0.05, 0.278, 0.7825], ["H", "2i", 0.1152, 0.9266, 0.8482], ["H", "2i", 0.1759, 0.0797, 0.9388], ["H", "2i", 0.2898, 0.1104, 0.512], ["H", "2i", 0.3262, 0.6453, 0.3252], ["H", "2i", 0.3389, 0.2639, 0.6055], ["H", "2i", 0.4017, 0.9098, 0.6685], ["H", "2i", 0.3895, 0.4175, 0.7237], ["H", "2i", 0.4182, 0.1426, 0.8205], ["H", "2i", 0.4413, 0.6794, 0.1699], ["H", "2i", 0.4406, 0.9617, 0.3404], ["O", "2i", 0.2744, 0.0804, 0.1312], ["O", "2i", 0.3533, 0.5558, 0.8781], ["S", "2i", 0.4772, 0.8714, 0.9162], ["Cl", "2i", 0.2717, 0.71, 0.5668]], "relaxed_in": "r²SCAN+rVV10", "before_relaxation": {"source": "a measured one from the Crystallography Open Database", "space_group": "P-1", "cell": {"a": 5.748, "b": 11.684, "c": 12.255, "alpha": 70.08, "beta": 77.24, "gamma": 83.41}, "sites": [["C", "2i", 0.0132, 0.3478, 0.3408], ["C", "2i", 0.0724, 0.6495, 0.0071], ["C", "2i", 0.0929, 0.1741, 0.7671], ["C", "2i", 0.1063, 0.455, 0.3355], ["C", "2i", 0.1292, 0.2738, 0.2772], ["C", "2i", 0.1878, 0.1944, 0.6364], ["C", "2i", 0.2246, 0.0751, 0.6112], ["C", "2i", 0.2574, 0.0867, 0.8424], ["C", "2i", 0.2917, 0.967, 0.8166], ["C", "2i", 0.2989, 0.6521, 0.9224], ["C", "2i", 0.3229, 0.4945, 0.2644], ["C", "2i", 0.3471, 0.3123, 0.2042], ["C", "2i", 0.3878, 0.9853, 0.6868], ["C", "2i", 0.4344, 0.4206, 0.1988], ["C", "2i", 0.4351, 0.6071, 0.2572], ["C", "2i", 0.4738, 0.7332, 0.8749], ["H", "2i", 0.0186, 0.5019, 0.382], ["H", "2i", 0.0614, 0.3427, 0.0329], ["H", "2i", 0.0625, 0.7173, 0.0381], ["H", "2i", 0.0637, 0.2005, 0.2829], ["H", "2i", 0.0653, 0.5722, 0.0725], ["H", "2i", 0.068, 0.0388, 0.6275], ["H", "2i", 0.0679, 0.8595, 0.2101], ["H", "2i", 0.0734, 0.2484, 0.5899], ["H", "2i", 0.0777, 0.2531, 0.7818], ["H", "2i", 0.1319, 0.9306, 0.8381], ["H", "2i", 0.1876, 0.0717, 0.9272], ["H", "2i", 0.2956, 0.0905, 0.5265], ["H", "2i", 0.3372, 0.6432, 0.3145], ["H", "2i", 0.3414, 0.2354, 0.6117], ["H", "2i", 0.3985, 0.9062, 0.6726], ["H", "2i", 0.4045, 0.4142, 0.7248], ["H", "2i", 0.4139, 0.1234, 0.825], ["H", "2i", 0.4461, 0.6659, 0.1772], ["H", "2i", 0.4497, 0.9832, 0.336], ["O", "2i", 0.2736, 0.0923, 0.1298], ["O", "2i", 0.3493, 0.5571, 0.8776], ["S", "2i", 0.4781, 0.8657, 0.9138], ["Cl", "2i", 0.262, 0.6947, 0.5678]]}}, "values": {"formation_energy_eV_per_atom": -0.162, "energy_above_hull_meV_per_atom": 162, "cohesive_energy_eV_per_atom": 4.72, "band_gap_eV": 3.24, "gap_is_direct": false, "least_direct_gap_eV": 3.26, "density_g_per_cm3": 1.43, "volume_Å3_per_atom": 9.26, "magnetic_order": "none", "covalent_groups_of_non_metals_per_formula_unit": {"C16H19ClO2S": 1}, "dimensions_of_bonding": 0, "is_polar": false, "nearest_neighbours_Å": {"C–H": 1.08, "C–C": 1.36, "C–O": 1.37, "O–S": 1.5, "C–Cl": 1.74}, "neighbours": {"C1": "2 C at 1.38 and 1.40 Å (124° apart) and 1 Cl at 1.74 Å", "C2 and C15": "3 H at 1.09 Å and 1 C at 1.47 to 1.49 Å", "C3, C6, C7, C8 and C13": "2 H at 1.09 to 1.10 Å (107° apart) and 2 C at 1.52 to 1.53 Å (C–C–C 110 to 111°)", "C4 and C5": "1 H at 1.08 Å and 2 C at 1.38 to 1.40 Å (C–C–C 116 to 121°)", "C9": "1 H at 1.10 Å, 2 C at 1.52 and 1.53 Å (C–C–C 112°) and 1 S at 1.83 Å", "C10 and C14": "2 C at 1.36 to 1.47 Å and 1 O at 1.37 Å", "C11 and C12": "3 C at 1.39 to 1.49 Å", "C16": "2 C at 1.36 and 1.44 Å (107° apart) and 1 S at 1.77 Å", "H1, H2, H3, H4, H5, H6, H7, H8, H9, H10, H11, H12, H13, H14, H15, H16, H17, H18 and H19": "1 C at 1.08 to 1.10 Å", "O1": "1 S at 1.50 Å", "O2": "2 C at 1.37 Å (107° apart)", "S": "1 O at 1.50 Å and 2 C at 1.77 and 1.83 Å", "Cl": "1 C at 1.74 Å"}, "lowest_mixture_of_other_formulas": [{"formula": "CH4", "space_group": "I-43m", "share_of_atoms": 0.449, "formation_energy_eV_per_atom": -0.258, "structure_is_from": "the Materials Project"}, {"formula": "C", "share_of_atoms": 0.321}, {"formula": "(H3O)Cl·2H2O", "space_group": "Cc", "share_of_atoms": 0.141, "formation_energy_eV_per_atom": -1.036, "structure_is_from": "the Materials Project"}, {"formula": "(H3O)Cl", "space_group": "R3m", "share_of_atoms": 0.064, "formation_energy_eV_per_atom": -0.969, "structure_is_from": "the Materials Project"}, {"formula": "S", "share_of_atoms": 0.026}], "energy_above_that_mixture_meV_per_atom": 162}, "measured": ["Measured at 173 K: a = 5.748 Å, b = 11.684 Å, c = 12.255 Å, α = 70.08°, β = 77.24° and γ = 83.41° (Choi et al., Acta Crystallographica E, 2011; COD 2231480). The relaxed volume is 4.2% smaller. In the measured cell, the relaxed fractional coordinates put every atom but H within 0.24 Å of its measured place, and every H within 0.35 Å. A measured place of H is often rough, above all where it was found with X-rays, which hardly see H and put it too near the atom that it is bonded to."], "notes_on_the_results": {"notes": ["DFT reaches this structure both by itself and after a learned potential has taken the relaxation's first steps. No distortion of lower symmetry was looked for, except any that an order of spins or orbitals brings, so the crystal may be unstable against one.", "The strongest bonds, judged by their lengths, form separate C₁₆H₁₉O₂SCl groups, and the shortest contact between those is H–H at 2.08 Å. Between atoms other than H it is C–O at 3.22 Å.", "No moments survive from a start with parallel spins.", "The band gap is indirect, from the zone-boundary point k = (0.5, 0, 0) to the zone-boundary point k = (0.5, 0, 0.5). At their nearest, the two edges' k-points lie 0.28 Å⁻¹ apart. The least direct gap lies at a point near k = (0.5, −0.25, 0.08). Here k is in the reciprocal axes of the conventional cell."]}, "run_times": {"relaxation_and_ground_state": ["The learned potential PET-MAD, first guess at the structure, which DFT may not use (78 atoms): 54 s on 4 vCPUs (Intel Xeon).", "r²SCAN+rVV10 single point, 2 runs (78 atoms, 16 k-points, spin-polarised): 29 to 33 s each on 16 vCPUs (Intel Xeon).", "r²SCAN+rVV10 relaxation, 3 runs (78 atoms): from 27 s (60 k-points, 2 steps) to 54 s (12 k-points, 14 steps) on 16 vCPUs, summing to 2.1 min.", "r²SCAN+rVV10 single point with band energies, 3 runs (78 atoms, 16 k-points): from 19 s (bands at 61 k-points) to 29 s (bands at 90 k-points) on 16 vCPUs, summing to 75 s.", "Together these used 74 vCPU-minutes."]}}